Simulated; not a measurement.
{"formula": "LiLa2SbO6", "space_group": "P2_1/c", "property": "Seebeck coefficient against doping and temperature", "of": {"carriers": "electrons"}, "method": {"name": "Boltzmann equation at a constant relaxation time, on HSE06's bands with spin–orbit coupling, as our own script fitted them to its levels and r²SCAN's", "program": "The DFT code and BoltzTraP2 26.3.1", "known_error": "In our only tests with gaps over 1 eV in r²SCAN, on three oxides and TiCoSb, whose gaps reach 2.2 eV, it fell short of all 14 measured coefficients, typically by a third."}, "notes": ["BoltzTraP2 interpolated the bands from 162 k-points that symmetry leaves distinct, and misses further points near the edges by about 3 meV.", "Each mass is that of one parabolic band with as many electrons and the same conductivity or Seebeck coefficient.", "The values without an axis are for grains of all orientations side by side. In so low a symmetry the axes are the conductivity's principal ones, which are found anew at each doping and temperature.", "While one sign of carrier conducts, the coefficient depends on how the relaxation time changes with energy, and not on its length. The second set of values has scattering in proportion to the density of states, which in doped crystals missed measurements by more, nearly always falling short, and sometimes had the wrong sign.", "The highest power factor is sought among the dopings of 10¹⁷ to 10²¹ per cm³ that give the coefficient the carriers' own sign, and leave the Fermi level within 0.5 eV of the gap.", "Doping only moves the Fermi level in the static crystal's bands, which is crude at 10²¹ per cm³. Phonon drag and polarons are left out, and whether the crystal can be so doped or so heated isn't calculated.", "The remaining notes are on the crystal's structure and ground state.", "The gap in r²SCAN is typically 20 to 30% too narrow, by our tests."], "values": {"net_doping_per_cm3": [1e+18, 1e+19, 1e+20, 1e+21], "seebeck_coefficient_microvolt_per_K": {"300 K": [-462, -267, -106, -21], "600 K": [-554, -357, -172, -48], "900 K": [-608, -410, -219, -77]}, "seebeck_coefficient_with_scattering_by_density_of_states_microvolt_per_K": {"300 K": [-411, -218, -70, 20], "600 K": [-499, -303, -123, 18], "900 K": [-548, -351, -160, 2]}, "seebeck_coefficient_by_axis_microvolt_per_K": {"best conducting": {"300 K": [-461, -266, -107, -20], "600 K": [-553, -356, -171, -54], "900 K": [-608, -411, -220, -93]}, "second": {"300 K": [-460, -265, -106, -23], "600 K": [-553, -356, -171, -53], "900 K": [-605, -407, -216, -78]}, "third": {"300 K": [-466, -271, -105, -21], "600 K": [-556, -359, -173, -35], "900 K": [-609, -411, -219, -53]}}, "conductivity_over_relaxation_time_1e18_per_ohm_m_s": {"300 K": [0.035, 0.35, 3.2, 19], "600 K": [0.032, 0.32, 3.0, 18], "900 K": [0.028, 0.28, 2.7, 17]}, "conductivity_over_relaxation_time_by_axis_1e18_per_ohm_m_s": {"best conducting": {"300 K": [0.043, 0.43, 4.0, 21], "600 K": [0.039, 0.39, 3.7, 22], "900 K": [0.035, 0.34, 3.3, 21]}, "second": {"300 K": [0.032, 0.32, 2.9, 18], "600 K": [0.029, 0.29, 2.8, 17], "900 K": [0.025, 0.25, 2.4, 16]}, "third": {"300 K": [0.029, 0.29, 2.8, 17], "600 K": [0.027, 0.27, 2.6, 16], "900 K": [0.024, 0.24, 2.3, 14]}}, "fermi_level_above_the_conduction_band_bottom_eV": {"300 K": [-0.08, -0.01, 0.09, 0.36], "600 K": [-0.21, -0.08, 0.06, 0.34], "900 K": [-0.36, -0.18, 0.01, 0.32]}, "conductivity_mass_in_electron_masses": {"300 K": [0.81, 0.82, 0.87, 1.5], "600 K": [0.88, 0.89, 0.93, 1.6], "900 K": [1.0, 1.0, 1.1, 1.7]}, "seebeck_mass_in_electron_masses": {"300 K": [0.78, 0.78, 0.83, 0.7], "600 K": [0.8, 0.8, 0.8, 0.81], "900 K": [0.81, 0.81, 0.81, 0.89]}, "highest_power_factor_over_relaxation_time_1e10_W_per_m_K2_s": {"300 K": 3.6, "600 K": 9.1, "900 K": 14}, "doping_at_that_power_factor_per_cm3": {"300 K": 8e+19, "600 K": 1e+20, "900 K": 2e+20}, "seebeck_coefficient_at_that_power_factor_microvolt_per_K": {"300 K": -116, "600 K": -152, "900 K": -161}, "gap_of_these_bands_eV": 6.0}, "structure": {"cell": {"a": 5.625, "b": 5.734, "c": 9.744, "beta": 125.01}, "sites": [["Li", "2a", 0, 0, 0], ["La", "4e", 0.2383, 0.0452, 0.749], ["Sb", "2d", 0.5, 0, 0.5], ["O", "4e", 0.1725, 0.1969, 0.4549], ["O", "4e", 0.2566, 0.718, 0.4507], ["O", "4e", 0.349, 0.0264, 0.2598]], "relaxed_in": "r²SCAN", "starting_structure": "a measured one from the Crystallography Open Database"}, "ground_state": {"method": "r²SCAN", "program": "dft", "energy_above_hull_meV_per_atom": 0, "magnetic_order": "none"}, "notes_on_the_results": {"notes": ["The bands are r²SCAN's, corrected by a fit to HSE06's own levels at 50 k-points. Near the edges the fit misses a point that is left out of it by about 12 meV, on average.", "The bands have a gap of 6.00 eV, against a gap of 4.93 eV in r²SCAN with spin–orbit coupling. HSE06 places f bands only roughly, so these results would be unreliable if the narrow f bands of La lay near a band edge, which this calculation doesn't tell.", "Within 0.3 eV of their bottom, the conduction bands have minima at Γ (one valley)."]}, "run_times": {"this_property": ["r²SCAN+SOC single point with band energies, 6 runs (20 atoms, 36 k-points): from 15 s (bands at 8 k-points) to 47 s (bands at 72 k-points) on 16 vCPUs (AMD EPYC), summing to 3.0 min.", "Gaussian-process model of a hybrid's correction to the bands, 4 runs: 1 to 3 s each on 4 vCPUs, summing to 9 s.", "HSE06+SOC single point with band energies, 4 runs (20 atoms, 18 k-points, light settings): from 1.8 min (bands at 9 k-points) to 2.8 min (bands at 12 k-points) on 16 vCPUs, summing to 9.1 min.", "BoltzTraP2, band interpolation and Boltzmann transport (20 atoms, 22 bands, 162 irreducible k-points): 6 s on 4 vCPUs (Intel Xeon).", "BoltzTraP2, band interpolation and search for valleys (20 atoms, 22 bands, 162 irreducible k-points): 2 s on 4 vCPUs (Intel Xeon).", "Together these used 3.2 vCPU-hours."]}}